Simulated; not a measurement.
{"formula": "CuGaTeSe", "space_group": "Cc", "property": "point defect", "of": {"defect": "Se vacancy"}, "method": {"name": "r²SCAN+rVV10 supercell at one k-point, searched from several starting structures in PBEsol, corrected for its size, and set against HSE06's band edges", "program": "VASP 6.6.1, with our DFT code for the band edges and the permittivity, and pydefect 0.10.1 for the correction", "known_error": "Seven anion vacancies' levels were 0.6 eV from measured ones on average; formation energies were 0.5 eV off for Schottky and Frenkel pairs, nearly all in halides, and a like calculation of neutral oxygen vacancies was 0.8 eV off."}, "notes": ["Charges from +2 to −2 were calculated, in a supercell of 48 atoms whose images lie 10.8 Å apart. There, at one mean-value k-point, away from Γ, VASP relaxed 13 defect structures with PBEsol, and then, with r²SCAN+rVV10, the best at each charge that the defect held. A relaxation stops, often at its first step in the second functional, once it is predicted to gain under 4 meV more in the first or 8 meV in the second, and that gain is counted. One that runs out of steps may have up to 50 meV left. The size correction (after Kumagai and Oba) uses a static permittivity of 12.4 to 13.5 by axis.", "The remaining notes are on the crystal's structure and ground state.", "r²SCAN+rVV10 puts Cu's and Ag's filled d levels too high, so such a compound's gap is typically 0.6 to 1.1 eV too narrow, and can close."], "caution": "Some of these results are doubtful; see the notes after them.", "structure": {"cell": {"a": 8.189, "b": 8.187, "c": 7.026, "beta": 125.01}, "sites": [["Cu", "4a", 0, 0.138, 0], ["Ga", "4a", 0.0242, 0.3854, 0.4995], ["Te", "4a", 0.1337, 0.1195, 0.7503], ["Se", "4a", 0.1417, 0.3725, 0.2492]], "relaxed_in": "r²SCAN+rVV10", "starting_structure": "a calculated one from the Open Quantum Materials Database"}, "values": {"host_band_gap_eV": 1.36, "stable_charges": null, "transition_levels": [{"charges": "0/-2", "above_valence_band_eV": null, "below_conduction_band_eV": null}], "formation_energy_with_fermi_level_at_valence_band_top_eV": {"+2": 2.11, "0": 1.97, "-2": 3.72}, "formation_energy_with_fermi_level_in_mid_gap_eV": 1.97, "growth_for_these_energies": {"favours_the_defect": "most", "chemical_potentials_from_elements_at_0_K_eV": {"Se": -0.89}, "in_equilibrium_with": ["the phases into which the crystal would decompose, in its place", "solid CuGaSe₂ from the Materials Project", "solid Cu₅Ga (structure by analogy)", "solid GaSe from the Materials Project"]}, "opposite_growth": {"chemical_potentials_from_elements_at_0_K_eV": {"Se": -0.48}, "in_equilibrium_with": ["the phases into which the crystal would decompose, in its place", "elemental Te", "solid CuGaSe₂ from the Materials Project", "solid CuGaTe₂ from the Materials Project"], "adds_to_formation_energy_eV": 0.41}}, "ground_state": {"method": "r²SCAN+rVV10", "program": "our DFT code", "energy_above_hull_meV_per_atom": 14, "magnetic_order": "none"}, "notes_on_the_results": {"notes": ["Aligned by the mean electrostatic potential, HSE06's valence-band top lies 0.47 eV below r²SCAN+rVV10's, and its conduction-band bottom 0.23 eV above r²SCAN+rVV10's, whose gap is 0.67 eV with the supercell's settings. These values leave out spin–orbit coupling, which narrows the ground state's gap by 0.08 eV. Unless it is said below, a deep level stays put while those edges move, so its depth changes by that edge's shift.", "No positive state was found to be stable in the gap (though the crossing (+2/0) lies only 0.07 eV inside the valence band).", "At a charge of 0, its 2 nearest Cu (at first 2.40 Å away) move about 0.55 Å outwards, and its 2 nearest Ga (at first 2.45 Å away) move about 0.55 Å inwards. At a charge of −2, its 2 nearest Cu (at first 2.40 Å away) move about 0.75 Å inwards, and its 2 nearest Ga (at first 2.45 Å away) move about 0.6 Å inwards.", "At a charge of +2 it or the atoms near it can rearrange, but the best such structure that was found seems to miss being stable by 0.14 eV (which isn't settled) where it comes nearest: its 2 nearest Cu (at first 2.40 Å away) move about 0.65 Å outwards, and its 2 nearest Ga (at first 2.45 Å away) move about 0.6 Å outwards.", "These energies put the crystal 14 meV per atom above its competing phases of other formulas, which is within the functional's error, so it is taken as level with them, which narrows the chemical potentials' range or fixes them.", "At a charge of −1 the defect can capture an electron from the conduction-band bottom, which frees 0.73 eV. Its luminescence isn't settled, since its level (−1/−2) turns on whether one of its orbitals moves with a band edge, which is in doubt, so these numbers are only for information. The atoms then move, by 3.3 amu^½ Å in mass-weighted distance, and give 0.12 eV to phonons, so the emission peaks at 0.61 eV. Of that relaxation, 0.03 eV is the correction for the cell's size, mostly for the ions' polarisation beyond it. The motion and its forces are only those within the cell. By the forces that set off that motion, the phonons' mean energy is 17 meV, and so the Huang–Rhys factor is 6.9. That makes the band 0.11 eV wide at half its height in the cold, and 0.19 eV at 300 K. The two states' parabolas cross 0.76 eV up, which is the classical barrier to capture without light. Any error in HSE06's gap passes into these energies. This capture is at the level (−1/−2), 0.63 eV above the valence-band top and 0.73 eV below the conduction-band bottom. That isn't among the levels above, since the state at a charge of −1 seems to miss being stable by 0.24 eV (which isn't settled) where it comes nearest. In that state, with one unpaired electron and 58% of the atoms' spin on two Cu, two Ga, three Te and one Se, its 2 nearest Cu (at first 2.40 Å away) move about 0.8 Å inwards, and its 2 nearest Ga (at first 2.45 Å away) move about 0.55 Å inwards.", "Not every starting structure settled in the search for a distortion that traps an electron at a charge of +2, so a lower state at a charge of +1 may have been missed.", "This method gives each carrier all of its band edge's move from r²SCAN to HSE06, or none of it, though a carrier may really take a part. Carriers in a wide orbital are given all of it, which raises the calculated state by 0.5 eV at a charge of −1, and may be too much. So the energy at a charge of −1 turns on that, and isn't settled. That leaves the list of stable charges and the level (0/−2) unsettled.", "These further numbers aren't settled. At a charge of +1 the search for a trapped electron found one that is bound by 0.15 eV, but its level reached the gap's other edge, where this method can't follow it. The distortion that traps the electron costs 0.52 eV, so that its light would peak at 0.69 eV.", "These numbers aren't settled, and are only for information. The charges that came out stable are 0 and −2. With the Fermi level at the valence-band top, the formation energy came out at 3.09 eV at a charge of −1. Counted from the valence-band top, the runs put the level (0/−2) at 0.87 eV.", "With the Fermi level at the valence-band top, the formation energy is 3.09 eV at a charge of +1. By these runs that charge is never stable, and in a larger cell the defect may not keep it."]}, "run_times": {"this_property": ["Our DFT code, r²SCAN single point, 2 runs (8 atoms): 7 s (60 k-points) and 16 s (200 k-points) on 4 vCPUs (AMD EPYC).", "Our DFT code, r²SCAN single point with band energies (8 atoms, 128 k-points, bands at 172 k-points): 19 s on 16 vCPUs (AMD EPYC).", "Our DFT code, r²SCAN single point with band energies (8 atoms, 128 k-points, bands at 5 k-points): 12 s on 4 vCPUs (AMD EPYC).", "Our DFT code, HSE06 single point with band energies (8 atoms, 75 k-points, bands at 2 k-points): 2.0 min on 16 vCPUs (AMD EPYC).", "Our DFT code, r²SCAN single point with band energies (8 atoms, 100 k-points, bands at 4 k-points): 14 s on 4 vCPUs (AMD EPYC).", "Our DFT code, r²SCAN DFPT Γ-point phonons, permittivity and Born charges with their ground state (8 atoms, 200 k-points, further k-points of its own for the field's response): 4.8 min on 16 vCPUs (AMD EPYC).", "pydefect, finite-size charge corrections, 19 runs: 2 to 3 s each on 4 vCPUs, summing to 54 s.", "Its runs, timed or not, include those on the perfect crystal, and any on an element, but not those behind its hull of competing phases."]}}